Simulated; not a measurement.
{"material": "amorphous SiO₂/largely crystalline HfO₂ with an oxide layer of 50% Ce and 50% Ge", "family": "dipole layers between amorphous silica and largely crystalline hafnia", "design": {"dopant": "Ge", "codopant": "Ce", "share": 50}, "added_cations_1e14_per_cm2": {"Ce": 3.63, "Ge": 3.63}, "method": "Learned potentials made this structure. NEP89 quenched the two films, and PET-MAD relaxed them, and then, with every mass set to 25 u, melted the middle of the stack at 5000 K, held it at 3200 K for 4.5 ps, cooled it to 1400 K in 9 ps and then to 100 K, and relaxed it. r²SCAN at 500 eV (PAW, Γ point, dipole correction) then relaxed it for up to 12 steps, towards 0.12 eV/Å. Atoms tagged 0 stayed where the potentials put them, and those tagged 2 moved as one body. The undoped stacks' and crystalline oxides' values were calculated beforehand in the DFT code, with the same PAW files. A threshold shift is the vacuum step of a blank, which is the same stack with a layer of HfO₂, less this stack's.", "check_against_measurements": "This method missed its check: for six elements, differences between mean shifts were 0.32 V off, where 0.25 was allowed and predicting no change gives 0.44. That supports a large change's direction, and not its size. The other quantities are unchecked. No measured shift was compared for Ce. No measured shift was compared for Ge.", "limits": "There is no silicon channel, gate metal or fixed charge, and the layer was put at the interface by hand. The potentials have no explicit long-range electrostatics. PET-MAD's energies favour large dipoles more than r²SCAN's do, so it probably exaggerates differences between layers. The slab's free faces can set its gap. The melt's height is fixed by an assumed volume for each oxide, which the added thickness mostly repeats.", "note": "This is one small glass. Its step scatters from glass to glass by 0.6 to 1.2 V, depending on the layer, so only the mean of many is a prediction. A state's shares are as the DFT code divides it among the atoms, and another division would give other shares.", "zero_of_the_shifts": "The blank only adds HfO₂ to HfO₂, which should shift nothing, yet its vacuum step lies 0.26 ± 0.05 V from that of the stack with no layer, for an unknown cause. So the zero of these shifts is unsure by about that much, and those from the blank were mostly more negative than the measured ones.", "threshold_shift_of_all_cells_V": {"mean": -0.392, "standard_error": 0.061, "cells": 122, "mean_from_the_stack_with_no_layer": -0.126}, "r2SCAN": {"vacuum_step_hafnia_less_silica_eV": -1.542, "slab_gap_eV": 1.536, "highest_filled_state_shares": {"O": 0.85, "Si": 0.01, "Hf": 0.01, "Ce": 0.13, "Ge": 0.0}, "lowest_empty_state_shares": {"O": 0.05, "Si": 0.0, "Hf": 0.0, "Ce": 0.95, "Ge": 0.0}, "threshold_shift_V": -0.118, "largest_force_left_eV_per_angstrom": 0.074, "dopants": {"Ce": {"effective_coordination_number": 4.23, "oxygen_bond_angstrom": 2.152, "share_of_its_oxygens_on_Si": 0.29, "share_of_its_oxygens_on_Hf": 0.59}, "Ge": {"effective_coordination_number": 4.01, "oxygen_bond_angstrom": 1.757, "share_of_its_oxygens_on_Si": 0.5, "share_of_its_oxygens_on_Hf": 0.44}}, "Si_O_Si_bridges": 40, "oxygens_on_one_Si": 16, "O_O_bonds": 0}, "structure_from_the_learned_potentials": {"cell_angstrom": [10.5, 10.5, 29.0], "elements": "O O O O O O Si O O O O Si O Si O O O O O O Si Si O O O Si O O Si Si O O Si O O O Si Si O O O Si O Si O Si O O O O O Si Si Si O O Si Si O Si O Si O Si O O O Si O O O Si O Hf Hf O O Hf O Hf Hf O O Hf O O Hf O O O O O Hf Hf Hf O O O O O O Hf O Hf O O O Hf O Hf O Hf Hf Hf O O Hf O O O O O O Hf O O O O O O O O Hf O O O Hf Hf O O Hf Hf O O O O O Ce O Ce O O Ge Ge O Ge O Ge O O O O O O O Ce Ce O", "tags": "011100101001001010101011100101000010110010110100011001110010010011011101122211221122222221111111222122221222111221111121211112221121122121222111111111111111111111111111", "positions_angstrom": [[5.513, 0.102, 5.396], [6.95, 1.938, 11.896], [9.792, 6.495, 12.32], [6.279, 7.016, 10.054], [1.048, 9.253, 6.159], [4.401, 6.578, 8.284], [4.316, 3.762, 9.516], [0.268, 1.223, 5.354], [8.066, 10.296, 12.05], [9.171, 1.807, 7.34], [7.974, 6.078, 5.226], [1.786, 0.551, 11.7], [6.774, 4.021, 6.205], [9.333, 6.546, 7.968], [5.394, 10.302, 12.374], [2.059, 8.61, 8.473], [4.894, 2.482, 16.982], [5.366, 3.629, 8.286], [9.525, 6.388, 9.577], [2.837, 3.448, 8.846], [5.08, 7.694, 9.203], [8.251, 4.642, 6.005], [0.226, 0.381, 12.277], [5.756, 6.376, 12.492], [2.829, 6.154, 13.54], [6.03, 10.327, 8.41], [4.247, 4.987, 6.242], [6.402, 0.14, 9.948], [10.263, 1.562, 8.493], [2.312, 8.414, 10.048], [8.074, 7.434, 7.413], [4.642, 2.486, 5.987], [9.298, 1.867, 5.72], [9.106, 3.44, 5.283], [1.897, 3.387, 14.49], [2.879, 0.58, 5.894], [4.198, 10.248, 13.509], [10.197, 7.141, 10.846], [4.71, 0.629, 7.869], [7.489, 8.835, 5.299], [9.545, 0.676, 9.652], [4.408, 0.924, 6.279], [1.332, 7.272, 10.706], [9.057, 6.322, 13.855], [7.22, 0.104, 7.356], [5.991, 3.216, 11.723], [5.75, 8.758, 8.172], [9.016, 5.047, 7.394], [2.831, 7.26, 6.338], [1.926, 1.896, 10.859], [1.897, 9.816, 10.684], [1.318, 0.357, 6.275], [1.547, 7.996, 7.065], [1.607, 3.234, 9.976], [9.213, 7.208, 19.913], [1.484, 4.436, 11.014], [7.268, 7.373, 5.98], [4.265, 6.544, 6.662], [7.744, 9.727, 18.508], [5.257, 3.793, 6.674], [1.049, 0.831, 7.812], [1.264, 2.575, 15.716], [5.643, 7.14, 6.02], [7.098, 10.354, 5.744], [4.424, 5.168, 10.379], [3.92, 8.218, 10.228], [0.276, 7.023, 7.348], [6.619, 0.379, 11.54], [2.142, 2.818, 17.034], [0.261, 2.96, 9.125], [8.124, 0.929, 5.082], [5.82, 5.784, 10.995], [2.306, 4.915, 20.246], [0.491, 1.904, 23.487], [0.491, 7.159, 23.485], [5.744, 3.057, 23.909], [4.224, 7.338, 18.086], [5.732, 3.354, 18.482], [9.245, 8.308, 23.91], [9.242, 9.744, 22.381], [0.666, 1.119, 19.846], [1.4, 6.89, 18.679], [2.236, 8.306, 23.911], [7.491, 7.16, 23.49], [7.49, 0.654, 21.901], [3.99, 0.654, 21.898], [2.241, 4.493, 22.388], [5.742, 8.308, 23.918], [9.242, 5.866, 23.859], [5.696, 4.763, 20.182], [2.648, 2.07, 19.609], [5.53, 5.879, 15.259], [8.021, 8.51, 16.177], [5.72, 0.882, 16.257], [7.461, 0.863, 19.754], [7.27, 4.613, 18.134], [7.494, 3.381, 22.094], [3.991, 5.906, 21.903], [0.494, 5.897, 21.906], [1.601, 8.354, 15.97], [0.493, 3.371, 22.096], [3.99, 7.157, 23.49], [5.738, 0.616, 23.855], [2.24, 9.742, 22.38], [7.287, 1.928, 17.999], [0.491, 8.621, 22.087], [2.244, 5.864, 23.86], [5.743, 4.497, 22.384], [9.939, 3.088, 13.158], [4.023, 0.547, 19.78], [0.655, 3.471, 19.11], [5.741, 9.745, 22.386], [9.245, 4.495, 22.387], [7.464, 6.018, 19.639], [3.892, 4.452, 18.403], [9.039, 4.694, 20.244], [4.1, 6.069, 19.688], [5.742, 9.873, 20.243], [2.239, 3.053, 23.916], [1.17, 1.011, 15.251], [3.992, 3.38, 22.099], [0.507, 0.389, 18.062], [5.845, 7.236, 20.006], [5.742, 8.602, 18.424], [10.151, 2.869, 16.039], [9.24, 0.614, 23.854], [3.992, 8.628, 22.101], [0.49, 0.647, 21.902], [7.384, 7.352, 17.874], [9.538, 9.936, 20.244], [7.49, 5.907, 21.906], [9.207, 1.896, 19.791], [0.748, 6.647, 16.766], [9.242, 3.056, 23.914], [5.739, 5.866, 23.858], [4.55, 0.691, 14.749], [7.492, 1.91, 23.483], [0.36, 5.635, 19.754], [7.49, 8.628, 22.099], [2.24, 0.612, 23.852], [3.99, 1.906, 23.484], [0.537, 9.99, 16.324], [2.232, 10.152, 20.261], [6.221, 9.247, 16.323], [3.98, 8.742, 14.002], [5.633, 1.943, 19.926], [9.212, 10.043, 15.525], [9.128, 3.37, 17.98], [2.358, 5.749, 16.235], [9.039, 1.715, 14.116], [4.658, 10.376, 17.991], [9.971, 5.395, 17.807], [2.395, 3.516, 18.619], [9.547, 10.267, 11.116], [9.838, 8.392, 17.421], [9.15, 8.712, 19.038], [5.556, 3.73, 13.203], [6.191, 5.276, 13.81], [2.865, 0.4, 12.846], [9.604, 8.62, 10.691], [8.275, 7.595, 14.464], [10.332, 6.01, 14.812], [4.797, 2.721, 10.709], [6.79, 4.463, 11.01], [7.288, 1.56, 15.163], [1.347, 4.87, 13.155], [3.683, 7.103, 15.323], [7.957, 5.116, 13.799]]}, "structure_after_r2SCAN": {"cell_angstrom": [10.5, 10.5, 29.0], "elements": "O O O O O O Si O O O O Si O Si O O O O O O Si Si O O O Si O O Si Si O O Si O O O Si Si O O O Si O Si O Si O O O O O Si Si Si O O Si Si O Si O Si O Si O O O Si O O O Si O Hf Hf O O Hf O Hf Hf O O Hf O O Hf O O O O O Hf Hf Hf O O O O O O Hf O Hf O O O Hf O Hf O Hf Hf Hf O O Hf O O O O O O Hf O O O O O O O O Hf O O O Hf Hf O O Hf Hf O O O O O Ce O Ce O O Ge Ge O Ge O Ge O O O O O O O Ce Ce O", "tags": "011100101001001010101011100101000010110010110100011001110010010011011101122211221122222221111111222122221222111221111121211112221121122121222111111111111111111111111111", "positions_angstrom": [[5.513, 0.102, 5.396], [7.085, 1.97, 11.782], [9.808, 6.464, 12.232], [6.272, 7.018, 10.058], [1.048, 9.253, 6.159], [4.401, 6.578, 8.284], [4.317, 3.75, 9.514], [0.268, 1.223, 5.354], [8.159, 10.311, 12.033], [9.171, 1.807, 7.34], [7.974, 6.078, 5.226], [1.85, 0.59, 11.656], [6.774, 4.021, 6.205], [9.333, 6.546, 7.968], [5.501, 10.339, 12.28], [2.059, 8.61, 8.473], [5.128, 2.674, 16.728], [5.366, 3.629, 8.286], [9.524, 6.378, 9.563], [2.837, 3.448, 8.846], [5.081, 7.697, 9.201], [8.251, 4.642, 6.005], [0.291, 0.418, 12.252], [5.82, 6.334, 12.506], [2.942, 6.296, 13.392], [6.03, 10.327, 8.41], [4.247, 4.987, 6.242], [6.492, 0.152, 9.907], [10.263, 1.562, 8.493], [2.328, 8.43, 10.04], [8.074, 7.434, 7.413], [4.642, 2.486, 5.987], [9.298, 1.867, 5.72], [9.106, 3.44, 5.283], [2.207, 3.424, 14.219], [2.879, 0.58, 5.894], [4.327, 10.338, 13.417], [10.232, 7.132, 10.798], [4.71, 0.629, 7.869], [7.489, 8.835, 5.299], [9.563, 0.672, 9.65], [4.408, 0.924, 6.279], [1.361, 7.279, 10.694], [9.094, 6.329, 13.747], [7.22, 0.104, 7.356], [6.058, 3.203, 11.66], [5.75, 8.758, 8.172], [9.016, 5.047, 7.394], [2.831, 7.26, 6.338], [1.941, 1.945, 10.836], [1.888, 9.838, 10.653], [1.318, 0.357, 6.275], [1.547, 7.996, 7.065], [1.595, 3.267, 9.942], [9.421, 7.394, 19.668], [1.486, 4.52, 10.908], [7.268, 7.373, 5.98], [4.265, 6.544, 6.662], [7.972, 9.868, 18.278], [5.257, 3.793, 6.674], [1.049, 0.831, 7.812], [1.564, 2.642, 15.453], [5.643, 7.14, 6.02], [7.098, 10.354, 5.744], [4.43, 5.154, 10.391], [3.93, 8.235, 10.227], [0.276, 7.023, 7.348], [6.742, 0.404, 11.48], [2.442, 2.836, 16.776], [0.246, 2.968, 9.111], [8.124, 0.929, 5.082], [5.831, 5.778, 10.991], [2.544, 5.097, 19.975], [0.738, 2.093, 23.208], [0.738, 7.348, 23.206], [5.991, 3.246, 23.629], [4.431, 7.503, 17.817], [5.971, 3.531, 18.22], [9.492, 8.497, 23.63], [9.489, 9.933, 22.102], [0.921, 1.288, 19.558], [1.556, 7.094, 18.432], [2.483, 8.495, 23.632], [7.738, 7.349, 23.211], [7.738, 0.843, 21.621], [4.237, 0.843, 21.619], [2.488, 4.682, 22.109], [5.989, 8.497, 23.638], [9.489, 6.055, 23.579], [5.939, 4.941, 19.902], [2.902, 2.26, 19.347], [5.623, 5.786, 15.243], [8.218, 8.65, 15.915], [5.955, 1.069, 16.034], [7.698, 1.029, 19.482], [7.524, 4.752, 17.87], [7.742, 3.57, 21.814], [4.238, 6.095, 21.624], [0.741, 6.086, 21.626], [1.773, 8.433, 15.706], [0.74, 3.56, 21.817], [4.238, 7.346, 23.21], [5.985, 0.805, 23.576], [2.487, 9.93, 22.101], [7.512, 2.068, 17.738], [0.738, 8.81, 21.808], [2.491, 6.053, 23.58], [5.99, 4.686, 22.105], [10.191, 3.302, 12.948], [4.264, 0.74, 19.508], [0.904, 3.633, 18.793], [5.988, 9.934, 22.107], [9.492, 4.684, 22.108], [7.704, 6.188, 19.352], [4.129, 4.623, 18.138], [9.275, 4.862, 19.984], [4.331, 6.233, 19.427], [5.976, 10.05, 19.97], [2.486, 3.242, 23.637], [1.41, 1.082, 15.006], [4.239, 3.568, 21.82], [0.721, 0.537, 17.788], [6.072, 7.408, 19.737], [5.958, 8.767, 18.166], [10.459, 3.011, 15.773], [9.487, 0.803, 23.574], [4.239, 8.817, 21.821], [0.738, 0.836, 21.623], [7.575, 7.492, 17.597], [9.805, 10.122, 19.971], [7.737, 6.096, 21.626], [9.447, 2.071, 19.488], [0.88, 6.774, 16.527], [9.489, 3.245, 23.634], [5.986, 6.055, 23.579], [4.732, 0.86, 14.574], [7.739, 2.099, 23.204], [0.594, 5.792, 19.496], [7.737, 8.817, 21.82], [2.487, 0.8, 23.573], [4.237, 2.095, 23.205], [0.739, 10.086, 16.066], [2.481, 10.332, 19.982], [6.474, 9.46, 16.091], [4.148, 8.858, 13.972], [5.877, 2.122, 19.667], [9.43, 10.146, 15.237], [9.364, 3.506, 17.683], [2.424, 5.759, 16.064], [9.255, 1.91, 13.898], [4.885, 10.548, 17.73], [10.13, 5.547, 17.59], [2.638, 3.668, 18.295], [9.631, 10.253, 11.097], [10.025, 8.542, 17.163], [9.396, 8.891, 18.79], [5.654, 3.67, 13.163], [6.282, 5.202, 13.79], [2.973, 0.43, 12.747], [9.649, 8.616, 10.653], [8.281, 7.626, 14.247], [10.388, 6.123, 14.698], [4.835, 2.706, 10.69], [6.82, 4.474, 10.96], [7.522, 1.804, 14.98], [1.455, 4.966, 13.042], [3.843, 7.121, 15.164], [8.056, 5.065, 13.79]]}, "run_times": ["melt and quench of 2 cells with the learned potential PET-MAD, 64 runs (168 atoms): 2,917 to 5,629 s each on 4 vCPUs (AMD EPYC, Intel Xeon).", "r²SCAN relaxation, 128 runs (168 atoms): 474 to 12,619 s each on 16 vCPUs (AMD EPYC, Intel Xeon).", "HSE06 single point, 4 runs (168 atoms): 518 to 1,249 s each on 16 vCPUs (AMD EPYC, Intel Xeon)."]}